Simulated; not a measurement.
{"material": "CuPd(110) on NaF(001) (rock salt structure)", "family": "metal films on oxides and halides", "design": {"metal": "CuPd(110)", "substrate": "NaF(001)"}, "interface": "CuPd(110) on NaF(001) (rock salt structure)", "metal_structure": "caesium chloride", "model": "A clean film on a clean face, at 0 K. It is strained to a common cell with at least six of its atoms to a layer, and never to a smaller one or a multiple of that, even where the two lattices match, so it usually meets the face at many different sites. The work of adhesion is the work to part them, or twice the metal's surface energy if that is less. The contact angle follows from it by the Young–Dupré equation.", "method": "r²SCAN+rVV10 with PAW at 450 eV, in the DFT code. The learned potential PET-MAD searched for the face's reconstruction and the film's placing, and DFT relaxed the lowest that it found, with the ceramic's lower half held and the film's outer layers rigid. There is no dipole correction. Each material's crystal and surface energy, and an insulator's band edges, were calculated once beforehand, and aren't among this design's timed runs.", "check_against_measurements": {"summary": "The work of adhesion was compared with published wetting, mostly read at second hand (Harding 1970, Ogino 1973, Li 1992, Gladkikh 2015, and others). Nearly all is of liquid drops, whose works were divided by 0.78, the median ratio of the liquids' measured tensions to the calculated surface energies. On 46 pairs, changes were 0.73 J/m² off, against 0.84 for predicting none, but changes of substrate alone were no better than predicting none, and Fe, Co and Ni on silica came out about 1 J/m² too low. So the least change is supported only for a change of metal. A single contact angle, fitted to all pairs, does better, at 0.60. Pairs that reacted in the laboratory were left out, though some are allowed here, such as Ti on MgO. The angle was not scored, and the height and the barrier are unchecked. Three pairs that were found later, on Y₂O₃ and BaTiO₃, were missed by 0.4 to 0.6 J/m², and leave those figures nearly as they are. Only 16 of the listed crystals were compared, so the rest are unchecked, as are films of Sb, Bi and compounds.", "properties": {"work of adhesion": {"bar": "missed, with an error in a change of 0.73 J/m² where at most 0.45 was allowed, and 73% of signs right where 80% were needed", "least_change_taken_as_resolved": "0.8 J/m²"}}, "failed": {"a work of adhesion's change between two substrates": "an error in a change of 0.68 J/m², against a bar of 0.45 and 0.60 for predicting no change"}}, "warnings": ["The film is perfectly ordered, and none of its elements is let gather at a face. Its contact angle is only formal."], "work_of_adhesion_J_per_m2": 0.45, "work_to_part_J_per_m2": 0.45, "work_to_part_before_sides_relax_J_per_m2": 0.49, "work_to_part_by_PET_MAD_J_per_m2": 0.28, "given_back_as_sides_relax_J_per_m2": {"film": 0.02, "ceramic": 0.01}, "contact_angle_degrees": 140, "metal_surface_energy_J_per_m2": 1.95, "ceramic_surface_energy_mean_of_both_faces_J_per_m2": 0.44, "first_layer_above_highest_ceramic_atom_angstrom": 2.67, "first_layer_to_nearest_ceramic_atom": {"Cu–F": {"least_angstrom": 2.49, "mean_angstrom": 3.08, "film_atoms": 5, "film_atoms_near_the_least": 1, "near_means_within_angstrom": 0.35}, "Cu–Na": {"least_angstrom": 2.98, "mean_angstrom": 3.11, "film_atoms": 5, "film_atoms_near_the_least": 4, "near_means_within_angstrom": 0.35}, "Pd–F": {"least_angstrom": 2.78, "mean_angstrom": 3.13, "film_atoms": 5, "film_atoms_near_the_least": 2, "near_means_within_angstrom": 0.35}, "Pd–Na": {"least_angstrom": 2.97, "mean_angstrom": 3.12, "film_atoms": 5, "film_atoms_near_the_least": 5, "near_means_within_angstrom": 0.35}}, "in_the_top_angstrom_of_a_cell_of_the_bare_face": "1 F and 1 Na", "area_angstrom2": 62.7, "film_principal_strains": [0.0338, -0.0254], "angle_as_laid_between_film_shortest_in_plane_bond_and_face_shortest_repeat_degrees": 7.1, "k_mesh": [4, 3, 1], "electron_barrier_with_HSE06_edges_eV": 4.45, "ceramic_HSE06_gap_on_its_mesh_eV": 8.73, "barrier_range_over_the_middle_atoms_eV": 0.27, "barrier_definition": "The bulk's HSE06 conduction edge, lined up on the electrostatic potential at the slab's middle atoms, less the slab's r²SCAN+rVV10 Fermi level. The range is the span of those atoms' line-ups. That span is between single sites of a thin, relaxed slab, and isn't the mean's error. In 173 test designs the innermost atoms alone moved the mean by at most about 0.25 eV.", "bulk_HSE06_and_r2SCAN_edges_seconds_on_16_CPUs": 4, "crystals": ["CuPd is indexed in Pm-3m, with a = 2.966 Å, as DFT relaxed it. It started from the Crystallography Open Database's entry 9008813, which PET-MAD relaxed first."], "structure_relaxed_by_PET_MAD": {"cell_angstrom": [[3.232, 6.464, 0.0], [-6.464, 6.464, 0.0], [0.0, 0.0, 27.045]], "elements": ["F", "F", "F", "F", "F", "F", "Na", "Na", "Na", "Na", "Na", "Na", "F", "F", "F", "F", "F", "F", "Na", "Na", "Na", "Na", "Na", "Na", "F", "F", "F", "F", "F", "F", "Na", "Na", "Na", "Na", "Na", "Na", "F", "F", "F", "F", "F", "F", "Na", "Na", "Na", "Na", "Na", "Na", "Pd", "Pd", "Pd", "Pd", "Pd", "Cu", "Cu", "Cu", "Cu", "Cu", "Pd", "Pd", "Pd", "Pd", "Pd", "Cu", "Cu", "Cu", "Cu", "Cu", "Pd", "Pd", "Pd", "Pd", "Pd", "Cu", "Cu", "Cu", "Cu", "Cu", "Pd", "Pd", "Pd", "Pd", "Pd", "Cu", "Cu", "Cu", "Cu", "Cu"], "positions_angstrom": [[-1.614, 4.845, 5.5], [-1.614, 8.077, 5.5], [-1.614, 11.308, 5.5], [-4.846, 8.077, 5.5], [1.618, 4.845, 5.5], [1.618, 8.077, 5.5], [0.001, 9.692, 5.533], [-3.231, 6.46, 5.533], [-3.231, 9.692, 5.533], [-3.231, 12.924, 5.533], [0.001, 3.228, 5.533], [0.001, 6.46, 5.533], [-3.232, 3.232, 7.819], [-3.232, 6.464, 7.819], [-3.232, 9.696, 7.819], [0.0, 0.0, 7.819], [-0.0, 3.232, 7.819], [-0.0, 6.464, 7.819], [-1.616, 4.848, 7.819], [-1.616, 8.08, 7.819], [-4.848, 4.848, 7.819], [-4.848, 8.08, 7.819], [1.616, 4.848, 7.819], [-1.616, 1.616, 7.819], [-1.62, 4.844, 10.157], [-1.601, 8.086, 10.16], [-4.832, 4.838, 10.142], [-4.841, 8.078, 10.126], [1.608, 4.856, 10.134], [-1.632, 1.625, 10.147], [-3.231, 3.234, 10.115], [-3.231, 6.467, 10.119], [-3.236, 9.7, 10.118], [0.001, -0.0, 10.108], [0.004, 3.227, 10.114], [-0.002, 6.462, 10.123], [-3.223, 3.228, 12.665], [-3.218, 6.436, 12.462], [-3.23, 9.702, 12.44], [0.001, 0.002, 12.403], [0.002, 3.233, 12.433], [-0.007, 6.499, 12.536], [-1.598, 4.851, 12.43], [-1.64, 8.08, 12.437], [-4.858, 4.868, 12.425], [-4.845, 8.082, 12.411], [1.616, 4.842, 12.418], [-1.595, 1.601, 12.425], [-4.08, 14.776, 15.281], [-6.062, 18.664, 15.187], [-1.509, 16.059, 15.262], [-3.442, 19.906, 15.136], [-5.415, 23.795, 15.294], [-8.316, 19.92, 15.243], [-3.76, 17.35, 15.213], [-5.74, 21.219, 15.242], [-1.178, 18.664, 15.246], [-6.371, 16.06, 14.974], [-3.119, 12.794, 17.355], [-5.09, 16.661, 17.267], [-6.993, 20.546, 17.349], [-2.474, 17.958, 17.34], [-4.372, 21.852, 17.274], [-2.79, 15.39, 17.351], [-4.721, 19.261, 17.281], [-6.672, 23.12, 17.358], [-2.171, 20.524, 17.301], [-7.305, 17.979, 17.323], [-4.081, 14.721, 19.448], [-6.02, 18.599, 19.448], [-1.495, 16.014, 19.448], [-3.434, 19.892, 19.448], [-5.374, 23.77, 19.448], [-8.282, 19.892, 19.448], [-3.758, 17.306, 19.448], [-5.697, 21.185, 19.448], [-1.172, 18.599, 19.448], [-6.343, 16.014, 19.448], [-3.111, 12.782, 21.545], [-5.05, 16.66, 21.545], [-6.99, 20.538, 21.545], [-2.465, 17.953, 21.545], [-4.404, 21.831, 21.545], [-2.788, 15.367, 21.545], [-4.727, 19.245, 21.545], [-6.666, 23.124, 21.545], [-2.142, 20.538, 21.545], [-7.313, 17.953, 21.545]]}, "structure_relaxed_by_DFT": {"cell_angstrom": [[3.232, 6.464, 0.0], [-6.464, 6.464, 0.0], [0.0, 0.0, 27.045]], "elements": ["F", "F", "F", "F", "F", "F", "Na", "Na", "Na", "Na", "Na", "Na", "F", "F", "F", "F", "F", "F", "Na", "Na", "Na", "Na", "Na", "Na", "F", "F", "F", "F", "F", "F", "Na", "Na", "Na", "Na", "Na", "Na", "F", "F", "F", "F", "F", "F", "Na", "Na", "Na", "Na", "Na", "Na", "Pd", "Pd", "Pd", "Pd", "Pd", "Cu", "Cu", "Cu", "Cu", "Cu", "Pd", "Pd", "Pd", "Pd", "Pd", "Cu", "Cu", "Cu", "Cu", "Cu", "Pd", "Pd", "Pd", "Pd", "Pd", "Cu", "Cu", "Cu", "Cu", "Cu", "Pd", "Pd", "Pd", "Pd", "Pd", "Cu", "Cu", "Cu", "Cu", "Cu"], "positions_angstrom": [[-1.614, 4.845, 5.5], [-1.614, 8.077, 5.5], [-1.614, 11.308, 5.5], [-4.846, 8.077, 5.5], [1.618, 4.845, 5.5], [1.618, 8.077, 5.5], [0.001, 9.692, 5.533], [-3.231, 6.46, 5.533], [-3.231, 9.692, 5.533], [-3.231, 12.924, 5.533], [0.001, 3.228, 5.533], [0.001, 6.46, 5.533], [-3.232, 3.232, 7.819], [-3.232, 6.464, 7.819], [-3.232, 9.696, 7.819], [0.0, 0.0, 7.819], [0.0, 3.232, 7.819], [0.0, 6.464, 7.819], [-1.616, 4.848, 7.819], [-1.616, 8.08, 7.819], [-4.848, 4.848, 7.819], [-4.848, 8.08, 7.819], [1.616, 4.848, 7.819], [-1.616, 1.616, 7.819], [-1.62, 4.844, 10.12], [-1.604, 8.084, 10.119], [-4.834, 4.839, 10.113], [-4.843, 8.077, 10.098], [1.612, 4.853, 10.101], [-1.626, 1.621, 10.116], [-3.229, 3.232, 10.14], [-3.229, 6.466, 10.111], [-3.232, 9.698, 10.103], [0.003, -0.001, 10.101], [0.004, 3.229, 10.102], [0.0, 6.462, 10.124], [-3.223, 3.224, 12.547], [-3.22, 6.444, 12.389], [-3.228, 9.692, 12.357], [0.004, -0.001, 12.352], [0.002, 3.241, 12.359], [-0.002, 6.485, 12.425], [-1.601, 4.849, 12.404], [-1.628, 8.08, 12.403], [-4.852, 4.862, 12.4], [-4.846, 8.082, 12.387], [1.622, 4.84, 12.39], [-1.596, 1.603, 12.4], [-4.088, 14.768, 15.272], [-6.056, 18.653, 15.192], [-1.513, 16.055, 15.243], [-3.448, 19.912, 15.15], [-5.409, 23.794, 15.279], [-8.321, 19.916, 15.247], [-3.77, 17.341, 15.22], [-5.732, 21.22, 15.243], [-1.174, 18.657, 15.249], [-6.368, 16.057, 15.038], [-3.122, 12.796, 17.344], [-5.085, 16.667, 17.274], [-6.995, 20.551, 17.332], [-2.48, 17.962, 17.324], [-4.386, 21.854, 17.278], [-2.791, 15.388, 17.332], [-4.727, 19.264, 17.279], [-6.681, 23.128, 17.338], [-2.174, 20.532, 17.298], [-7.309, 17.98, 17.312], [-4.083, 14.722, 19.422], [-6.022, 18.6, 19.422], [-1.498, 16.014, 19.422], [-3.437, 19.893, 19.422], [-5.376, 23.771, 19.422], [-8.285, 19.893, 19.422], [-3.76, 17.307, 19.422], [-5.699, 21.185, 19.422], [-1.175, 18.6, 19.422], [-6.346, 16.014, 19.422], [-3.114, 12.782, 21.519], [-5.053, 16.661, 21.519], [-6.992, 20.539, 21.519], [-2.467, 17.954, 21.519], [-4.407, 21.832, 21.519], [-2.791, 15.368, 21.519], [-4.73, 19.246, 21.519], [-6.669, 23.125, 21.519], [-2.144, 20.539, 21.519], [-7.315, 17.954, 21.519]]}, "run_times": ["search of a film's placings with PET-MAD (88 atoms): 28 s on 16 vCPUs (AMD EPYC).", "r²SCAN+rVV10 relaxation of a slab, 5 runs (40 to 88 atoms): 39 to 161 s each on 16 vCPUs (AMD EPYC, Intel Xeon).", "r²SCAN+rVV10 levels of a slab (88 atoms): 62 s on 16 vCPUs (AMD EPYC)."]}